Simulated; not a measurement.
{"formula": "Mg2NiI6", "space_group": "P-31m", "property": "magnetic ground state among collinear orders", "method": {"name": "r²SCAN+U+rVV10 (U = 2.4 eV on Ni)", "program": "dft", "known_error": "On oxides and halides with a U in our tests, it told rightly whether a magnet has a net moment or is an antiferromagnet in 158 of 184, missed measured ordered moments by 0.3 μB on average, and gave an order to 10 of 11 that really have none. Its competing phases and elements may have used any of our builds. Put on one zero, their energies agreed within 0.13 meV per atom in nine of ten, but about one magnetic run in fifty ended in another state."}, "notes": ["The moments are spins alone, and a site's is that within a sphere whose radius is about 0.4 of its atom's shortest bond.", "The values with spin–orbit coupling rest on a further run, with no atom moved and the spins started along c. All the others leave it out.", "In our tests on five chlorides and bromides, the gap in r²SCAN with a U was up to 1.5 eV too narrow.", "With spin–orbit coupling a gap in r²SCAN+U+rVV10 is usually too narrow, so it needn't be nearer the real one than the gap without."], "caution": "Some of these results are doubtful; see the notes after them.", "values": {"magnetic_order": "antiferromagnetic", "kind_of_order_is_decided_in_this_method": true, "net_moment_μB_per_formula_unit": 0.0, "site_moments_μB": {"Ni": [1.55, -1.55], "I": [0.05, -0.05]}, "with_spin_orbit": {"sizes_of_spin_moments_μB": {"Ni": 1.55}}, "without_it_on_the_same_k_points": {"sizes_of_spin_moments_μB": {"Ni": 1.55}}, "list_of_orders": [{"order": "the ground state's order (spins opposed in all of the Ni–Ni pairs at 6.83 Å and none at 7.08 Å)", "energy_meV_per_magnetic_atom": -3.2}, {"order": "spins opposed in none of the Ni–Ni pairs at 6.83 Å and 2/3 at 7.08 Å", "energy_meV_per_magnetic_atom": -2.1}, {"order": "spins opposed in all of the Ni–Ni pairs at 6.83 Å and 2/3 at 7.08 Å", "energy_meV_per_magnetic_atom": -1.0}, {"order": "parallel spins", "energy_meV_per_magnetic_atom": 0}]}, "structure": {"cell": {"a": 7.081, "c": 6.83}, "sites": [["Mg", "2c", "1/3", "2/3", 0], ["Ni", "1a", 0, 0, 0], ["I", "6k", 0.321, 0, 0.2384]], "relaxed_in": "r²SCAN+U+rVV10 (U = 2.4 eV on Ni)", "starting_structure": "a calculated one from the Alexandria database"}, "ground_state": {"method": "r²SCAN+U+rVV10", "program": "dft", "energy_above_hull_meV_per_atom": 12}, "notes_on_the_results": {"notes": ["By their coarse meshes of k-points, the list's energies can be several meV off.", "Spins are opposed in all of the Ni–Ni pairs at 6.83 Å and in none at 7.08 Å. The spins form alternating (001) layers, 6.8 Å apart. With its spins parallel, the net moment is 2.00 μB per formula unit, which counts the spin outside the spheres too.", "This is the lowest state found from nine collinear starts. The list's distances and energies, per Ni, are from rougher runs with fewer k-points, on the structure relaxed from parallel spins. With the full k-points, and relaxed only where that promised a gain, this state lies 3.1 meV per Ni below parallel spins. Relaxing this order promised next to no gain, so its structure is the one to which the parallel start relaxed. The list leaves out the state without moments, which lies at +1683.", "The ground state's band edges weren't searched for again with spin–orbit coupling, so its gap with that may be too wide."]}}